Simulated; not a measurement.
{"formula": "ScAu2In", "space_group": "Fm-3m", "property": "shifts of the vibrations at Γ with pressure", "method": {"name": "harmonic modes at Γ, from force constants by perturbation theory in r²SCAN, in cells with 2% less and more volume, with the shape and atoms relaxed", "program": "The DFT code, with our own scripts for the modes and their slopes", "known_error": "In our only test on a metal, Sb, the slope was nearly twice the measured one, while in 14 insulators without moments, half of 62 measured slopes, all under 10 cm⁻¹ per GPa, were met within 0.4."}, "notes": ["A Grüneisen parameter is −d ln ν/d ln V, and a slope is that times the frequency over the bulk modulus, both at zero pressure and 0 K.", "In our tests, two codes' Grüneisen parameters differed by up to 0.15 for lines above 170 cm⁻¹, and mostly by up to 0.4 for those from 90 to 150, and none under 90 was compared. For a line near 90 cm⁻¹ that pressure softens fast, they were −5.9 and −4.4.", "In our tests on 20 non-magnetic metals in r²SCAN, 1.5 times the k-points along each axis changed the highest line's Grüneisen parameter by 3% or less in 18, and by 10 and 14% in the other two.", "The k-points can move a metal's low modes far: in our tests a denser mesh raised one by half in one metal, and made a large imaginary one real in another.", "The values leave out spin–orbit coupling."], "caution": "Some of these results are doubtful; see the notes after them.", "values": {"highest_mode_slope_cm-1_per_GPa": 4.2, "highest_mode_gruneisen_parameter": 2.7, "least_gruneisen_parameter_of_modes_from_50_cm-1": 2.7, "modes": [{"frequency_cm-1": 68, "symmetry": "T2g", "allowed_in": "Raman", "gruneisen_parameter": 3.2, "slope_cm-1_per_GPa": 1.9, "kinetic_energy_and_motion": "Au 100%"}, {"frequency_cm-1": 116, "symmetry": "T1u", "allowed_in": "infrared", "gruneisen_parameter": 2.9, "slope_cm-1_per_GPa": 2.9, "kinetic_energy_and_motion": "In 72%, Au 26%"}, {"frequency_cm-1": 179, "symmetry": "T1u", "allowed_in": "infrared", "gruneisen_parameter": 2.7, "slope_cm-1_per_GPa": 4.2, "kinetic_energy_and_motion": "Sc 89%"}], "bulk_modulus_GPa": 116}, "structure": {"cell": {"a": 6.738}, "sites": [["Sc", "4a", 0, 0, 0], ["Au", "8c", 0.25, 0.25, 0.25], ["In", "4b", 0.5, 0.5, 0.5]], "relaxed_in": "r²SCAN", "starting_structure": "a measured one from the Crystallography Open Database"}, "ground_state": {"method": "r²SCAN", "program": "dft", "energy_above_hull_meV_per_atom": 17, "magnetic_order": "none"}, "notes_on_the_results": {"notes": ["If it's really a metal, free electrons largely hide the infrared lines.", "A separate calculation of its harmonic spectrum, by frozen waves, found no imaginary mode at its own wavevectors."]}, "run_times": {"this_property": ["r²SCAN relaxation in a fixed cell (4 atoms, 14×14×14 k-mesh, 1 step): 7 s on 4 vCPUs (AMD EPYC 9R45).", "r²SCAN relaxation in a fixed cell, 2 runs (4 atoms, 14×14×14 k-mesh, 1 step): 11 to 12 s each on 4 vCPUs (AMD EPYC).", "r²SCAN DFPT Γ-point phonons with their ground state, 3 runs (4 atoms, 14×14×14 k-mesh): 2.0 to 2.4 min each on 16 vCPUs (AMD EPYC), summing to 6.5 min.", "Together these used 1.8 vCPU-hours."]}}